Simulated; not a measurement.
{"formula": "Na4RhPu3S8", "space_group": "R-3m", "property": "relaxed structure and formation energy", "method": {"name": "r²SCAN", "program": "dft", "known_error": "On compounds of Pa to Cm in our tests, with or without rVV10, it missed over 50 measured formation enthalpies by 0.07 to 0.08 eV per atom and 147 volumes by 2.2% on average."}, "notes": ["A learned potential took the relaxation's first steps, and DFT finished it. No distortion of lower symmetry was looked for, except any that an order of spins or orbitals brings, so the crystal may be unstable against one.", "The values with spin–orbit coupling rest on a further run, with no atom moved and the spins started along c. All the others leave it out. With Pa to Cm we haven't tested the coupling's effect on the formation energy against measurement, and it can differ much between functionals and between programs.", "The hull is built from a list of measured and predicted phases of these elements, in the same method. Most of those were relaxed by a learned potential and then loosely by DFT, which in a few left the potential's cell as it was.", "In our tests the cohesive energies of 22 transition metals missed by 0.4 eV per atom on average, and a compound carries its elements' errors in proportion.", "In our tests the cohesive energies of Th to Cm missed by up to 1 eV per atom.", "The density takes Pu's mass number as 244.", "A label such as Na1 counts that element's sites, in the structure's order.", "The formation energy is relative to bcc Na, fcc Rh, distorted δ-Pu (not its usual form, antiferromagnetic in r²SCAN, unlike the real metal) and orthorhombic S₈.", "Our list of phases has no other structure of this formula, so none was compared.", "A partly filled 5f shell has several states in r²SCAN, and a calculation can end in one that is up to 0.1 eV per atom above the lowest, with another gap and another ranking of the magnetic orders.", "The moments on plutonium are the spins alone, without the orbital moment, which opposes the spin and is usually as large or larger. The real moments on plutonium, and their order, may be quite different, or they may vanish. With five 5f electrons plutonium's real moment is about 1 μB at most, and with six it is zero, so a larger spin here doesn't mean a larger real moment.", "Plutonium has no stable isotope, so this crystal is radioactive.", "Whether the band gap is direct is left open, since the calculated cell is nearly 4 copies of a smaller one, whose bands it folds together. r²SCAN puts the filled 5f levels of plutonium too high and the empty ones too low, so the real gap may be much wider than r²SCAN's.", "Its two gaps alone don't show whether spin–orbit coupling has inverted the bands.", "With spin–orbit coupling a gap in r²SCAN is usually too narrow, unless the bands are inverted, so it needn't be nearer the real one than the gap without.", "r²SCAN can choose the wrong magnetic order, or give one to a crystal that really has none."], "caution": "Some of these results are doubtful; see the notes after them.", "structure": {"cell": {"a": 7.859, "c": 19.865}, "sites": [["Na", "3a", 0, 0, 0], ["Na", "9e", 0.5, 0, 0], ["Rh", "3b", 0, 0, 0.5], ["Pu", "9d", 0.5, 0, 0.5], ["S", "6c", 0, 0, 0.2456], ["S", "18h", 0.1521, 0.8479, 0.5727]], "relaxed_in": "r²SCAN", "before_relaxation": {"source": "a calculated one from the Alexandria database", "space_group": "R-3m", "cell": {"a": 7.785, "c": 20.019}, "sites": [["Na", "3a", 0, 0, 0], ["Na", "9e", 0.5, 0, 0], ["Rh", "3b", 0, 0, 0.5], ["Pu", "9d", 0.5, 0, 0.5], ["S", "6c", 0, 0, 0.2433], ["S", "18h", 0.1555, 0.8445, 0.5724]]}}, "values": {"formation_energy_eV_per_atom": -1.616, "energy_above_hull_meV_per_atom": 72, "cohesive_energy_eV_per_atom": 4.31, "band_gap_eV": 0.19, "density_g_per_cm3": 5.55, "volume_Å3_per_atom": 22.14, "magnetic_order": "ferromagnetic", "kind_of_order_is_decided_in_this_method": false, "net_moment_μB_per_formula_unit": 15.0, "formation_energy_with_spin_orbit_eV_per_atom": -1.607, "band_gap_with_spin_orbit_eV": 0.09, "dimensions_of_bonding": 3, "is_polar": false, "nearest_neighbours_Å": {"Rh–S": 2.52, "Pu–S": 2.76, "Na–S": 2.86}, "neighbours": {"Na1": "6 S at 3.09 Å [NaS₆ octahedron]", "Na2": "6 S (2 at 2.86 and 4 at 2.87 Å) [NaS₆ octahedron, angles 77 to 103°]", "Rh": "6 S at 2.52 Å [RhS₆ octahedron]", "Pu": "6 S (2 at 2.76 and 4 at 2.78 Å) [PuS₆ octahedron, angles 79 to 101°]", "S1": "3 Pu at 2.76 Å and 3 Na at 2.86 Å", "S2": "1 Rh at 2.52 Å, 2 Pu at 2.78 Å and 3 Na (2 at 2.87 and 1 at 3.09 Å)"}, "shortest_distances_of_other_pairs_Å": {"Na–Na": 3.93, "Rh–Pu": 3.93, "Pu–Pu": 3.93}, "lowest_mixture_of_other_formulas": [{"formula": "NaPuS2", "space_group": "R-3m", "share_of_atoms": 0.75, "formation_energy_eV_per_atom": -1.938, "structure_is_by_analogy": true}, {"formula": "NaRhS2", "space_group": "P-3m1", "share_of_atoms": 0.25, "formation_energy_eV_per_atom": -0.941, "structure_is_from": "Alexandria"}], "energy_above_that_mixture_meV_per_atom": 72}, "notes_on_the_results": {"notes": ["Through its 6 S, Na1 shares edges with 6 Na and 6 Pu, and corners with 6 Rh. Through its 6 S, Na2 shares edges with 6 Na, 2 Rh and 4 Pu, and corners with 6 Pu. Through its 6 S, Rh shares edges with 6 Na and 6 Pu, and corners with 6 Na. Through its 6 S, Pu shares edges with 6 Na, 2 Rh and 4 Pu, and corners with 6 Na.", "The magnetic order is undecided, since the lowest states are too close to rank with confidence.", "The gap depends on the order: in r²SCAN and on the same k-points, another state, with opposed spins and no net moment, has a gap that is 0.06 eV wider."]}, "run_times": {"relaxation_and_ground_state": ["The learned potential PET-OMat, first guess at the structure, which DFT may not use (16 atoms): 9 s on 4 vCPUs (AMD EPYC).", "r²SCAN single point, 3 runs (16 atoms, spin-polarised): from 50 s (50 k-points, light settings) to 77 s (3×3×3 k-mesh) on 4 vCPUs (Intel Xeon), summing to 3.0 min.", "r²SCAN single point, 10 runs (spin-polarised): from 29 s (32 atoms, 25 k-points, light settings) to 4.4 min (32 atoms, 32 k-points, light settings) on 16 vCPUs (Intel Xeon), summing to 16 min.", "r²SCAN relaxation (16 atoms, 4×4×4 k-mesh, spin-polarised, 6 steps): 3.1 min on 16 vCPUs (Intel Xeon).", "r²SCAN single point with band energies, 3 runs (16 atoms, 128 k-points, spin-polarised): from 45 s (bands at 36 k-points) to 64 s (bands at 60 k-points) on 16 vCPUs (Intel Xeon), summing to 2.6 min.", "r²SCAN single point with band energies (16 atoms, 50 k-points, bands at 9 k-points, spin-polarised): 1.8 min on 4 vCPUs (Intel Xeon).", "r²SCAN+SOC single point with band energies, 2 runs (16 atoms, 50 k-points): 3.1 min (bands at 9 k-points) and 6.3 min (with a search for the band edges over many further k-points) on 16 vCPUs (Intel Xeon).", "Together these used 8.6 vCPU-hours."]}}